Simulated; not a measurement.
{"formula": "YBi2", "space_group": "Pnma", "property": "orbital make-up of the electronic states", "method": {"name": "r²SCAN+rVV10, with Löwdin's projections of the states", "program": "our DFT code", "known_error": "In our tests on 61 crystals, our DFT code and VASP agreed within 0.05 eV on a centre and 1 point on a share nine times in ten, but another choice of orbitals often changes a share by 10 to 60% of itself, and typically moves a centre by 0.1 eV, or by 0.3 for an early metal's d and 0.7 for a metal's p."}, "notes": ["Our DFT code projects the states on free atoms' orbitals, made orthogonal by Löwdin's method, and our own script averages over energy, so counts and shares are approximate.", "A shell's centre is the mean energy of the middle 80% of its filled states, over all its element's atoms, and its marks are the means around their 10% and 90% points. Its count includes its share of the bonds, so a formally empty shell has one too.", "Energies are from the Fermi level, and states are counted down to −17 eV. A shell may have gaps between its marks, so its centre is a mean and needn't be a level. Weight in a distant band can pull a mark far out, and the centre too.", "Densities of states are of both spins, and are converged to about 5%, except beside narrow peaks and in dips. Those at the Fermi level are averaged over about 0.1 eV, so beside a steep edge they take in its tail.", "The rest of the states lies in shells that aren't named, such as most elements' outer s, or in no orbital, as between the atoms. Most metals' empty p shells aren't projected on, so their neighbours' counts and shares take in part of that weight.", "The d shell of Y is wide enough to take in part of the neighbours' states, so its weight in the filled states and at the Fermi level can be too high.", "These states are calculated without spin–orbit coupling, which would split Bi 6p."], "values": {"filled_shells": {"Y 4d": {"electrons_per_atom": 2.1, "centre_eV": null, "lower_mark_eV": null, "upper_mark_eV": -0.4}, "Bi 6s": {"electrons_per_atom": 1.7, "centre_eV": -10.72, "lower_mark_eV": -12.2, "upper_mark_eV": -7.4}, "Bi 6p": {"electrons_per_atom": 3.4, "centre_eV": -2.39, "lower_mark_eV": -5.0, "upper_mark_eV": -0.6}}, "states_at_the_fermi_level_per_eV_per_atom": 0.53, "mean_states_per_eV_per_atom_in_ranges_from_the_fermi_level": {"−1.5 to 0 eV": 0.7, "−0.3 to 0 eV": 0.58, "0 to 0.3 eV": 0.48, "0 to 1.5 eV": 0.28}, "shares_at_the_fermi_level_percent": {"Bi 6p": 61, "Y 4d": 32, "Bi 6s": 3, "the rest": 3}, "states_at_the_fermi_level_per_eV_per_atom_of_its_element": {"Y 4d": 0.51, "Bi 6s": 0.027, "Bi 6p": 0.48}}, "structure": {"cell": {"a": 7.748, "b": 4.279, "c": 10.809}, "sites": [["Y", "4c", 0.219, 0.25, 0.1499], ["Bi", "4c", 0.0909, 0.25, 0.8262], ["Bi", "4c", 0.1332, 0.25, 0.4463]], "relaxed_in": "r²SCAN+rVV10", "starting_structure": "a calculated one from the Alexandria database"}, "ground_state": {"method": "r²SCAN+rVV10", "program": "our DFT code", "energy_above_hull_meV_per_atom": 80, "magnetic_order": "none"}, "notes_on_the_results": {"notes": ["Part of Y 4d lies far down, among the s bands, which pull its lower mark down to −8.5 eV, and can pull its centre too, which comes out at −2.15 eV, so neither is given as a value.", "Within 1.5 eV of the Fermi level the density of states, per eV and atom and averaged over about 0.1 eV, is highest (0.96) at −1.20 eV. It stays above half of that from −2.93 to +0.18 eV, which reaches beyond those 1.5 eV. Within 1.5 eV of the Fermi level it is lowest (0.061) at +1.10 eV."]}, "run_times": {"this_property": ["Our DFT code, r²SCAN+rVV10 single point with density of states (12 atoms, 160 k-points, 810-point k-mesh for the density of states): 42 s on 16 vCPUs (AMD EPYC)."]}}